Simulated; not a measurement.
{"formula": "Ag2MgSiS4", "space_group": "I-4", "property": "point defect", "of": {"defect": "Mg on Ag's site", "site": ["Ag", "2a", 0, 0, 0]}, "method": {"name": "HSE06 supercell at one k-point, with the atoms held where r²SCAN left them after a search in PBEsol, and corrected for its size", "program": "VASP 6.6.1, with our DFT code for the band gap and the permittivities, and pydefect 0.10.1 for the correction"}, "notes": ["Only the nearest neighbours are listed, so longer bonds may be left out.", "The remaining notes are on the crystal's structure and ground state.", "r²SCAN puts Cu's and Ag's filled d levels too high, so such a compound's gap is typically 0.6 to 1.1 eV too narrow, and can close."], "caution": "Some of these results are doubtful; see the notes after them.", "values": {"host_band_gap_eV": 2.93, "stable_charges": [1, 0], "transition_levels": [{"charges": "+1/0", "above_valence_band_eV": 2.87, "below_conduction_band_eV": 0.06, "kind": "shallow donor"}]}, "structure": {"cell": {"a": 5.714, "c": 10.617}, "sites": [["Ag", "2a", 0, 0, 0], ["Ag", "2c", 0, 0.5, 0.25], ["Mg", "2b", 0, 0, 0.5], ["Si", "2d", 0, 0.5, 0.75], ["S", "8g", 0.2088, 0.276, 0.6348]], "relaxed_in": "r²SCAN", "starting_structure": "a calculated one from the Alexandria database"}, "ground_state": {"method": "r²SCAN", "program": "our DFT code", "energy_above_hull_meV_per_atom": 6, "magnetic_order": "none"}, "notes_on_the_results": {"notes": ["Charges from +1 to −1 were calculated, in a supercell of 48 atoms whose images lie 10.5 Å apart. There, at one mean-value k-point, away from Γ, VASP relaxed 13 defect structures with PBEsol, and then, with r²SCAN, the best at each charge that the defect held. A relaxation stops, often at its first step in the second functional, once it is predicted to gain under 4 meV more in the first or 8 meV in the second, and that gain is counted. One that runs out of steps may have up to 50 meV left. The size correction (after Kumagai and Oba) uses a static permittivity of 7.3 to 7.9 by axis. Of two sites it is on the one that is lowest at a charge of +1, by 0.15 eV in PBEsol. Its other charges were started only there, and on another site its levels may differ.", "VASP then ran HSE06 on three of the defect's structures and on the perfect cell, with the atoms held. Those are the states that were stable in r²SCAN or might become so, and the hybrid hasn't tested any other charge. The valence-band top is the perfect cell's highest level, moved by r²SCAN's step from its k-point to the true top, and the gap of 2.9 eV is HSE06's by our DFT code.", "As the Fermi level rises through the gap, the defect's charge goes from +1 to 0. (+1/0) is shallow: no deeper state of its electron was found, and a hydrogen-like model with a calculated band mass of 0.26 free-electron masses binds it by roughly 0.06 eV. No negative state was found to be stable in the gap (though the crossing (+1/−1) lies only 0.20 eV inside the conduction band).", "Counting from the valence-band top, the study from r²SCAN's energies, in the same gap, has (+1/0) shallow, about 0.06 eV from the conduction-band bottom by a hydrogen-like model.", "At a charge of +1, it has 4 S at 2.45 Å, where Ag had 4 S at 2.54 Å.", "A shallow level's depth isn't the hybrid's own, since the model takes its mass and permittivity from the study in r²SCAN. HSE06 often makes so wide a gap too narrow, by a few tenths of an eV or, in the widest, by over 2 eV, so levels may lie further from one edge or both than is given, and one just inside the true gap may be missed."], "on_the_method": {"known_error": "This sort of defect wasn't checked systematically, but donors' levels deeper than 0.1 eV were 0.3 eV from measured ones on average, and anion vacancies' 0.5 eV."}}, "run_times": {"this_property": ["Our DFT code, r²SCAN single point (8 atoms, 4×4×4 k-mesh): 7 s on 4 vCPUs (Intel Xeon).", "Our DFT code, HSE06 single point with band energies (8 atoms, 4×4×4 k-mesh, bands at 1 k-point): 26 s on 16 vCPUs (Intel Xeon).", "Our DFT code, r²SCAN single point with band energies (8 atoms, 5×5×5 k-mesh, bands at 4 k-points): 6 s on 4 vCPUs (Intel Xeon).", "Our DFT code, r²SCAN DFPT Γ-point phonons, permittivity and Born charges with their ground state (8 atoms, 5×5×5 k-mesh, further k-points of its own for the field's response): 38 s on 16 vCPUs (Intel Xeon).", "pydefect, finite-size charge corrections, 17 runs: 2 to 4 s each on 4 vCPUs (AMD EPYC), summing to 49 s.", "Its runs, timed or not, include those on the perfect crystal, and the semilocal search for the defect's structures."]}}